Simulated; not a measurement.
{"formula": "Zr6GaC4", "space_group": "Cmcm", "property": "plasma frequency and Fermi velocity", "method": {"name": "r²SCAN", "program": "The DFT code and BoltzTraP2 26.3.1", "known_error": "In our tests on 28 metals, its plasma frequencies missed the measured ones by 13% in the median and were mostly too high, most of all in the magnets Fe and FeSn, at 1.7 and 2.6 times the measured."}, "notes": ["BoltzTraP2 interpolated the bands from 309 irreducible k-points. The sums over the Fermi surface are at 300 K, without spin–orbit coupling. The plasma frequency is Drude's, unscreened. All electrons are taken to have one mean free path λ, which isn't calculated. Correlations that make electrons heavier are left out.", "These are the figures of the magnetic order that is given, and can change much with that order."], "caution": "The crystal's structure or ground state is in some doubt; see the notes after the results.", "values": {"plasma_frequency_eV": 2.87, "rms_fermi_velocity_1e5_m_per_s": 4.02, "resistivity_times_mean_free_path_1e-16_ohm_m2": 26.4, "lowest_plasma_frequency_eV": 1.84, "highest_plasma_frequency_eV": 3.54, "resistivity_times_mean_free_path_along_best_axis_1e-16_ohm_m2": 18.5, "resistivity_times_mean_free_path_along_worst_axis_1e-16_ohm_m2": 52.4, "spin_polarisation_of_current_percent": 17}, "structure": {"cell": {"a": 3.387, "b": 11.233, "c": 17.623}, "sites": [["Zr", "4a", 0, 0, 0], ["Zr", "4c", 0, 0.149, 0.25], ["Zr", "8f", 0, 0.2747, 0.578], ["Zr", "8f", 0, 0.4622, 0.1499], ["Ga", "4c", 0, 0.8391, 0.25], ["C", "8f", 0, 0.0892, 0.1226], ["C", "8f", 0, 0.3613, 0.0401]], "relaxed_in": "r²SCAN", "starting_structure": "a calculated one from the Alexandria database"}, "ground_state": {"method": "r²SCAN", "program": "dft", "energy_above_hull_meV_per_atom": 0, "magnetic_order": "ferromagnetic", "kind_of_order_is_decided_in_this_method": false}, "notes_on_the_results": {"notes": ["The plasma frequency is 3.54 eV along a, 2.98 along b and 1.84 along c, with a root mean square of 2.87.", "The resistivity times λ is 18.5 × 10⁻¹⁶ Ω m² along a, 24.7 along b and 52.4 along c, with a harmonic mean of 26.4.", "The mean plasma frequency is 2.20 eV for the majority spin and 1.85 eV for the minority spin, which add in squares. In these sums the two spins have 0.16 and 0.14 states per eV and atom, with root-mean-square velocities of 4.25 and 3.74 × 10⁵ m/s. With one relaxation time, the current's spin polarisation is 17%, in favour of the majority spin.", "The remaining notes are on the crystal's structure and ground state.", "The magnetic order is undecided, since no order with opposed spins was tried. DFT often gives a metal weak moments that the real one lacks, so this one's may not be real."]}, "run_times": {"this_property": ["r²SCAN single point with band energies, 5 runs (22 atoms, 300 k-points, spin-polarised): from 58 s (bands at 143 k-points) to 95 s (bands at 320 k-points) on 16 vCPUs, summing to 6.6 min.", "BoltzTraP2, band interpolation and Boltzmann transport, 3 runs (22 atoms): from 6 s (15 bands, 143 irreducible k-points) to 7 s (14 bands, 54 irreducible k-points) on 4 vCPUs (Intel Xeon), summing to 19 s.", "Together these used 1.8 vCPU-hours."]}}